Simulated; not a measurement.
{"formula": "MgCd2ZnSe4", "space_group": "I-4", "property": "doping limits", "method": {"name": "r²SCAN+rVV10 supercells of the charged native defects, at one k-point, corrected for their size, and set against HSE06's band edges", "program": "VASP 6.6.1, with our DFT code for the band edges and the permittivity, and pydefect 0.10.1 for the correction", "known_error": "Where two crystals' limits differed by 0.75 eV or more, the one with the lower value had reached the higher measured carrier density in 26 of 26 p-type pairs, mostly against three oxides, and 36 of 47 n-type ones, and in wide gaps the limits can be too hopeful by 0.7 eV or more."}, "notes": ["A limit is the Fermi level at which the first of these native defects costs nothing, and says nothing of whether a dopant dissolves or is shallow.", "The remaining notes are on the crystal's structure and ground state.", "The gap in r²SCAN+rVV10 is typically 20 to 30% too narrow, by our tests."], "structure": {"cell": {"a": 5.946, "c": 11.843}, "sites": [["Mg", "2a", 0, 0, 0], ["Cd", "2b", 0, 0, 0.5], ["Cd", "2c", 0, 0.5, 0.25], ["Zn", "2d", 0, 0.5, 0.75], ["Se", "8g", 0.2299, 0.2579, 0.8716]], "relaxed_in": "r²SCAN+rVV10", "starting_structure": "a calculated one from the Open Quantum Materials Database"}, "values": {"host_band_gap_eV": 2.23, "p_type_limit_above_valence_band_eV": 0.01, "n_type_limit_below_conduction_band_eV": -0.45, "growth_for_these_limits": "the best for each doping"}, "ground_state": {"method": "r²SCAN+rVV10", "program": "our DFT code", "energy_above_hull_meV_per_atom": 12, "magnetic_order": "none"}, "notes_on_the_results": {"notes": ["The limits are from vacancies of Mg, Cd, Zn and Se; interstitial Mg, Cd, Zn and Se; the antisites Se on Mg, Se on Cd, Se on Zn, Mg on Se, Cd on Se and Zn on Se. Net charges are in brackets, with any spin. With its electrons paired, each is taken at its usual charges, or, if it has none, at growing charges of both signs, up to one that is too great for it, and beyond 4 only as far as its ions' full charges lead. Unpaired electrons are tried where one of those states has a level for them. A listed state needn't be the defect's stable one anywhere in the gap, and at a high charge may include carriers that the host traps beside it. The supercell has 48 atoms, and its images lie 11.1 Å apart. There, at one mean-value k-point, away from Γ, VASP relaxed 77 defect structures with PBEsol, and then, with r²SCAN+rVV10, each defect's best at each charge that it held. A relaxation stops, often at its first step in the second functional, once it is predicted to gain under 4 meV more in the first or 8 meV in the second, and that gain is counted. One that runs out of steps may have up to 50 meV left. The size correction (after Kumagai and Oba) uses a static permittivity of 8.8.", "Aligned by the mean electrostatic potential, HSE06's valence-band top lies 0.30 eV below r²SCAN+rVV10's, and its conduction-band bottom 0.21 eV above r²SCAN+rVV10's, whose gap is 1.72 eV with the supercell's settings. The chemical potentials are bounded by the crystal's competing phases, calculated in our DFT code with r²SCAN+rVV10 at 0 K. Any lower form of its own formula is ignored. These energies put the crystal 12 meV per atom above its competing phases of other formulas, which is within the functional's error, so it is taken as level with them, which narrows the chemical potentials' range or fixes them.", "p-type limit: 0.01 eV, counted from the valence-band top into the gap. With the Fermi level there, interstitial Mg (2+) costs nothing. By HSE06's edges that is too near the edge to tell whether p-type doping is hindered. This is with chemical potentials, counted from the elements at 0 K, of −2.88 eV for Mg, −1.39 eV for Cd, −1.59 eV for Zn and −0.07 eV for Se, in equilibrium with solid CdSe from the Materials Project, solid MgSe from the Materials Project, solid ZnSe from the Materials Project and solid MgSe₂ from the Materials Project.", "In that growth, with the Fermi level at the valence-band top, the formation energies, in the order in which the donors would pin it, are −0.01 eV for interstitial Mg (2+), 0.13 eV for interstitial Zn (2+), 0.34 eV for interstitial Cd (2+), 0.60 eV for Se on Mg (2+), 0.77 eV for Se on Zn (2+), 0.81 eV for Se on Cd (2+), 0.94 eV for the Se vacancy (2+), 2.86 eV for Mg on Se (4+), 2.89 eV for Zn on Se (4+), 3.05 eV for Cd on Se (4+), 2.72 eV for Cd on Se (3+, spin 1/2), 0.94 eV for Se on Mg (+, spin 1/2), 3.12 eV for Zn on Se (3+, spin 1/2), 3.13 eV for Mg on Se (3+, spin 1/2), 1.05 eV for Se on Zn (+, spin 1/2), 1.06 eV for Se on Cd (+, spin 1/2), 2.42 eV for Cd on Se (2+), 3.06 eV for Zn on Se (2+), 3.19 eV for Mg on Se (2+), 2.24 eV for interstitial Cd (+, spin 1/2), 3.94 eV for Cd on Se (+, spin 1/2), 4.49 eV for Zn on Se (+, spin 1/2) and 4.99 eV for Mg on Se (+, spin 1/2). Where a defect costs more at a greater charge, by these energies it never takes that charge with the Fermi level in the gap. Interstitial Mg (2+) has 4 Se at 2.52 Å.", "n-type limit: −0.45 eV, counted from the conduction-band bottom into the gap, and so inside the band. Only with the Fermi level there would the Mg vacancy (2−) cost nothing. This is with chemical potentials, counted from the elements at 0 K, of −1.49 eV for Mg, 0.00 eV for Cd, −0.20 eV for Zn and −1.45 eV for Se, in equilibrium with elemental Cd, solid CdSe from the Materials Project, solid MgSe from the Materials Project and solid ZnSe from the Materials Project.", "In that growth, with the Fermi level at the conduction-band bottom, the formation energies, in the order in which the acceptors would pin it, are 0.90 eV for the Mg vacancy (2−), 1.01 eV for the Zn vacancy (2−), 1.06 eV for the Cd vacancy (2−), 2.58 eV for the Se vacancy (2−), 3.54 eV for interstitial Se (2−), 3.72 eV for Se on Mg (2−), 3.75 eV for Cd on Se (2−), 3.91 eV for Zn on Se (2−), 2.21 eV for the Se vacancy (−, spin 1/2), 2.39 eV for the Mg vacancy (−, spin 1/2), 4.87 eV for Mg on Se (2−), 2.51 eV for the Zn vacancy (−, spin 1/2), 2.60 eV for the Cd vacancy (−, spin 1/2), 3.21 eV for Zn on Se (−, spin 1/2), 3.28 eV for Cd on Se (−, spin 1/2), 3.38 eV for interstitial Se (−, spin 1/2), 4.08 eV for Se on Mg (−, spin 1/2) and 4.31 eV for Mg on Se (−, spin 1/2). Where a defect costs more at a greater charge, by these energies it never takes that charge with the Fermi level in the gap. For Se on Mg (4−) there is only a rough estimate from PBEsol, by which it would pin the Fermi level later. Around the Mg vacancy (2−), its 4 nearest Se (at first 2.56 Å away) move about 0.2 Å inwards.", "Se on Mg (4+), Se on Mg (3+), Se on Cd (4+), Se on Cd (3+), Se on Zn (4+) and Se on Zn (3+) are left out, since each doesn't hold that charge here, and takes electrons from the valence band or from distant atoms. Mg on Se (4−), Mg on Se (3−), Cd on Se (4−), Cd on Se (3−), Zn on Se (4−) and Zn on Se (3−) are left out, since each doesn't hold that charge here, and gives electrons to the conduction band or to distant atoms. Whether a defect holds a charge was tested only in PBEsol or r²SCAN, so a state that is left out might be held with the Fermi level between r²SCAN's band edge and HSE06's. Both limits lie beyond r²SCAN's own band edges, so such a state could pin the Fermi level sooner. A hole or an electron in a wide orbital that is made of a band's own states is taken to move with that band's edge from r²SCAN to HSE06. The formation energies above include that change, which is 0.30 eV for the Mg vacancy (−, spin 1/2), 0.30 eV for the Cd vacancy (−, spin 1/2) and 0.30 eV for the Zn vacancy (−, spin 1/2)."]}, "run_times": {"this_property": ["Our DFT code, r²SCAN single point, 2 runs (8 atoms): 6 s (4×4×4 k-mesh) and 14 s (200 k-points) on 4 vCPUs.", "Our DFT code, r²SCAN single point with band energies, 3 runs (8 atoms): from 11 s (4×4×4 k-mesh, bands at 62 k-points) to 14 s (5×5×5 k-mesh, bands at 4 k-points) on 4 vCPUs, summing to 39 s.", "Our DFT code, HSE06 single point (8 atoms, 4×4×4 k-mesh): 39 s on 16 vCPUs (AMD EPYC).", "Our DFT code, r²SCAN DFPT Γ-point phonons, permittivity and Born charges with their ground state (8 atoms, 75 k-points, further k-points of its own for the field's response): 43 s on 16 vCPUs (AMD EPYC).", "pydefect, finite-size charge corrections, 118 runs: 1 to 3 s each on 4 vCPUs, summing to 4.3 min.", "Its runs, timed or not, include those on the perfect crystal, and any on an element, but not those behind its hull of competing phases."]}}